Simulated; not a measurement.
{"formula": "Na3TcN3", "space_group": "P2_1/c", "property": "electric field gradients and quadrupole couplings", "method": {"name": "r²SCAN", "program": "dft", "known_error": "In our tests on 74 crystals, 83 quadrupole couplings of various elements lay typically 10% from the measured ones, and within 25% four times in five, though small ones can be far off."}, "notes": ["The gradients are for atoms at rest. Vzz is the tensor's principal value of largest size. A coupling is the size of eQVzz/h, for the isotope's tabulated quadrupole moment Q (Stone, IAEA, INDC(NDS)-0833, 2021). A site's number counts its element's sites in the structure's order.", "The remaining notes are on the crystal's structure and ground state.", "The gap in r²SCAN is typically 20 to 30% too narrow, by our tests."], "structure": {"cell": {"a": 6.671, "b": 6.276, "c": 9.958, "beta": 94.87}, "sites": [["Na", "4e", 0.0672, 0.1127, 0.1552], ["Na", "4e", 0.3619, 0.6899, 0.8099], ["Na", "4e", 0.3696, 0.1735, 0.9179], ["Tc", "4e", 0.1612, 0.587, 0.0641], ["N", "4e", 0.1214, 0.067, 0.3933], ["N", "4e", 0.2467, 0.6495, 0.533], ["N", "4e", 0.3151, 0.0532, 0.6857]], "relaxed_in": "r²SCAN", "starting_structure": "a guess, made by putting other elements into another crystal's structure, and relaxing or resizing it with learned potentials"}, "values": {"sites": {"Na1": {"Vzz_1e21_V_per_m2": -1.12, "asymmetry": 0.48, "Vzz_axis": "at 21° to its shortest bond (to N)", "isotope": "23Na", "quadrupole_coupling_size_MHz": 2.81, "highest_NQR_line_MHz": 1.46}, "Na2": {"Vzz_1e21_V_per_m2": 0.99, "asymmetry": 0.4, "Vzz_axis": "at 82° to its shortest bond (to N)", "isotope": "23Na", "quadrupole_coupling_size_MHz": 2.49, "highest_NQR_line_MHz": 1.28}, "Na3": {"Vzz_1e21_V_per_m2": -1.14, "asymmetry": 0.07, "Vzz_axis": "at 13° to its shortest bond (to N)", "isotope": "23Na", "quadrupole_coupling_size_MHz": 2.86, "highest_NQR_line_MHz": 1.43}, "Tc": {"Vzz_1e21_V_per_m2": -8.87, "asymmetry": 0.72, "isotope": "99Tc", "quadrupole_coupling_size_MHz": 27.7, "highest_NQR_line_MHz": 4.41}, "N1": {"Vzz_1e21_V_per_m2": 4.21, "asymmetry": 0.2, "isotope": "14N", "quadrupole_coupling_size_MHz": 2.08, "highest_NQR_line_MHz": 1.66}, "N2": {"Vzz_1e21_V_per_m2": 3.75, "asymmetry": 0.2, "isotope": "14N", "quadrupole_coupling_size_MHz": 1.85, "highest_NQR_line_MHz": 1.48}, "N3": {"Vzz_1e21_V_per_m2": 4.1, "asymmetry": 0.35, "isotope": "14N", "quadrupole_coupling_size_MHz": 2.03, "highest_NQR_line_MHz": 1.7}}}, "ground_state": {"method": "r²SCAN", "program": "dft", "energy_above_hull_meV_per_atom": 0, "magnetic_order": "none"}, "notes_on_the_results": {"notes": ["The remaining notes are on the crystal's structure and ground state.", "An estimate puts this formula's other structure higher. It rests on a stored DFT result in the DFT code's r²SCAN+rVV10, shifted by a fit to the scale of the DFT code's r²SCAN. Only the shift depends on a structure that a learned potential relaxed."]}, "run_times": {"this_property": ["r²SCAN single point with electric field gradients (28 atoms, 90 k-points): 19 s on 16 vCPUs (Intel Xeon)."]}}